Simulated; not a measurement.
{"formula": "Sc2CuAl8", "space_group": "P4/mmm", "property": "plasma frequency and Fermi velocity", "method": {"name": "r²SCAN", "program": "The DFT code and BoltzTraP2 26.3.1", "known_error": "In our tests on 28 metals, its plasma frequencies missed the measured ones by 13% in the median and were mostly too high, most of all in the magnets Fe and FeSn, at 1.7 and 2.6 times the measured."}, "notes": ["BoltzTraP2 interpolated the bands from 276 irreducible k-points. The sums over the Fermi surface are at 300 K, without spin–orbit coupling. The plasma frequency is Drude's, unscreened. All electrons are taken to have one mean free path λ, which isn't calculated. Correlations that make electrons heavier are left out."], "values": {"plasma_frequency_eV": 4.75, "rms_fermi_velocity_1e5_m_per_s": 6.28, "resistivity_times_mean_free_path_1e-16_ohm_m2": 16.1, "lowest_plasma_frequency_eV": 3.47, "highest_plasma_frequency_eV": 5.28, "resistivity_times_mean_free_path_along_best_axis_1e-16_ohm_m2": 13.9, "resistivity_times_mean_free_path_along_worst_axis_1e-16_ohm_m2": 23.4}, "structure": {"cell": {"a": 4.136, "c": 10.759}, "sites": [["Sc", "2g", 0, 0, 0.3138], ["Cu", "1a", 0, 0, 0], ["Al", "2e", 0, 0.5, 0.5], ["Al", "2h", 0.5, 0.5, 0.309], ["Al", "4i", 0, 0.5, 0.1281]], "relaxed_in": "r²SCAN", "starting_structure": "a calculated one from the Alexandria database"}, "ground_state": {"method": "r²SCAN", "program": "dft", "energy_above_hull_meV_per_atom": 34, "magnetic_order": "none"}, "notes_on_the_results": {"notes": ["The plasma frequency is 5.28 eV in the ab plane and 3.47 along c, with a root mean square of 4.75. On their own k-mesh, these sums have 0.37 states per eV and atom at the Fermi level.", "The resistivity times λ is 13.9 × 10⁻¹⁶ Ω m² in the ab plane and 23.4 along c, with a harmonic mean of 16.1."]}, "run_times": {"this_property": ["r²SCAN single point with band energies (11 atoms, 256 k-points, bands at 50 k-points): 12 s on 4 vCPUs (AMD EPYC).", "r²SCAN single point with band energies, 4 runs (11 atoms, 256 k-points): from 5 s (bands at 126 k-points) to 9 s (bands at 320 k-points) on 16 vCPUs (AMD EPYC), summing to 31 s.", "BoltzTraP2, band interpolation and Boltzmann transport, 3 runs (11 atoms, 5 bands): from 6 s (50 irreducible k-points) to 7 s (126 irreducible k-points) on 4 vCPUs (Intel Xeon), summing to 19 s.", "Together these used 10 vCPU-minutes."]}}